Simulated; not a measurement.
{"formula": "Na2CaZrSi2O7F2", "space_group": "P2_1/c", "property": "point defect", "of": {"defect": "Si vacancy", "site": ["Si", "4e", 0.3457, 0.6203, 0.8345]}, "method": {"name": "r²SCAN supercell at one k-point, searched from several starting structures in PBEsol, corrected for its size, and set against HSE06's band edges", "program": "VASP 6.6.1, with our DFT code for the band edges and the permittivity, and pydefect 0.10.1 for the correction"}, "notes": ["At a charge of −2 or above, the vacancy's holes can bond the anions around it in many ways. So further starting structures brought those anions together, or moved one towards the empty site. The most promising new structures, if any, were also relaxed in r²SCAN, and count where it finds them clearly lower. A still lower one isn't ruled out.", "The remaining notes are on the crystal's structure and ground state.", "The gap in r²SCAN is typically 20 to 30% too narrow, by our tests."], "values": {"host_band_gap_eV": 6.73, "stable_charges": [3, 2, 1, 0, -2, -4], "further_charges_may_be_stable": true, "transition_levels": [{"charges": "+3/+2", "above_valence_band_eV": 0.69, "below_conduction_band_eV": 6.04}, {"charges": "+2/+1", "above_valence_band_eV": 1.14, "below_conduction_band_eV": 5.59}, {"charges": "+1/0", "above_valence_band_eV": 2.17, "below_conduction_band_eV": 4.56}, {"charges": "0/-2", "above_valence_band_eV": 2.77, "below_conduction_band_eV": 3.96}, {"charges": "-2/-4", "above_valence_band_eV": 3.5, "below_conduction_band_eV": 3.23}], "formation_energy_with_fermi_level_at_valence_band_top_eV": {"+4": 2.62, "+3": 2.27, "+2": 2.97, "+1": 4.11, "0": 6.28, "-1": 9.05, "-2": 11.82, "-3": 15.53, "-4": 18.83}, "formation_energy_with_fermi_level_in_mid_gap_eV": 5.09, "growth_for_these_energies": {"favours_the_defect": "most", "chemical_potentials_from_elements_at_0_K_eV": {"Si": -7.17}, "in_equilibrium_with": ["O₂ gas at 1000 K and 1 bar", "solid Na₂ZrSi₂O₇ from the Materials Project", "solid NaF from the Materials Project", "solid ZrO₂ from the Materials Project", "solid Ca₄Si₂O₇F₂ from the Materials Project"]}, "opposite_growth": {"chemical_potentials_from_elements_at_0_K_eV": {"Si": 0.0}, "in_equilibrium_with": ["elemental Si"], "adds_to_formation_energy_eV": 7.17}, "unpaired_electrons": {"+3": 1, "+2": 0, "+1": 1, "0": 0, "-2": 0, "-4": 0}, "capture_of_a_carrier": {"charge_before": -3, "captures": "electron", "zero_phonon_line_eV": 3.44, "relaxation_energy_eV": 1.5, "mean_phonon_energy_meV": 69, "huang_rhys_factor": 21.8, "classical_barrier_to_nonradiative_capture_eV": 0.62, "emission_peak_if_radiative_eV": 1.94, "emission_width_at_300_K_eV": 0.81}}, "structure": {"cell": {"a": 7.276, "b": 10.495, "c": 10.018, "beta": 89.93}, "sites": [["Na", "4e", 0.1139, 0.0743, 0.1182], ["Na", "4e", 0.3721, 0.5648, 0.3781], ["Ca", "4e", 0.1278, 0.7017, 0.1076], ["Zr", "4e", 0.3735, 0.197, 0.3892], ["Si", "4e", 0.097, 0.1193, 0.6697], ["Si", "4e", 0.3457, 0.6203, 0.8345], ["O", "4e", 0.1253, 0.6507, 0.8382], ["O", "4e", 0.1343, 0.5194, 0.226], ["O", "4e", 0.1625, 0.143, 0.5156], ["O", "4e", 0.1666, 0.2363, 0.7648], ["O", "4e", 0.381, 0.0245, 0.2861], ["O", "4e", 0.4126, 0.6464, 0.9859], ["O", "4e", 0.4221, 0.7285, 0.7333], ["F", "4e", 0.1331, 0.611, 0.5168], ["F", "4e", 0.3742, 0.1267, 0.9879]], "relaxed_in": "r²SCAN", "starting_structure": "a measured one from the Crystallography Open Database"}, "ground_state": {"method": "r²SCAN", "program": "our DFT code", "energy_above_hull_meV_per_atom": 0, "magnetic_order": "none"}, "notes_on_the_results": {"notes": ["Charges from +4 to −4 were calculated, in a supercell of 120 atoms whose images lie 12.4 Å apart. There, at one mean-value k-point, away from Γ, VASP relaxed 77 defect structures with PBEsol, and then, with r²SCAN, the best at each charge that the defect held. A relaxation stops, often at its first step in the second functional, once it is predicted to gain under 4 meV more in the first or 8 meV in the second, and that gain is counted. One that runs out of steps may have up to 50 meV left. The size correction (after Kumagai and Oba) uses a static permittivity of 7.4 to 13.1 by axis. Of two sites it is on the one that is lowest at a charge of −4, by 1.77 eV in PBEsol. Its other charges were started only there, and on another site its levels may differ.", "Aligned by the mean electrostatic potential, HSE06's valence-band top lies 0.81 eV below r²SCAN's, and its conduction-band bottom 0.40 eV above r²SCAN's, whose gap is 5.53 eV with the supercell's settings. Unless it is said below, a deep level stays put while those edges move, so its depth changes by that edge's shift.", "The level (0/−2) takes more than one electron at once, but there the charge −1 lies 0.00 eV higher, so near that a negative U isn't shown. The level (−2/−4) takes more than one electron at once (negative U), and there the charge −3 lies 0.21 eV higher.", "At a charge of −4, its 4 nearest O (at first 1.62 Å away) move about 0.35 Å outwards. At a charge of −2, one O atom nearby moves 1.0 Å, and then has 1 O at 1.41 Å, while one other O atom moves 0.6 Å. At a charge of 0, one O atom nearby moves 1.8 Å, into the empty site, and then has 2 O at 1.43 Å. At a charge of +1, with one unpaired electron and 94% of the atoms' spin on three O, one O atom nearby moves 2.0 Å, into the empty site, and then has 2 O at 1.34 Å. At a charge of +2, one O atom nearby moves 1.7 Å, into the empty site, and then has 2 O at 1.38 to 1.43 Å, while one other O atom moves 1.2 Å towards the site, and 4 atoms have between them formed 3 O–O bonds of 1.38 to 1.48 Å.", "At a charge of +4 it or the atoms near it can rearrange, but the best such structure that was found misses being stable by 0.34 eV where it comes nearest: one O atom nearby moves 2.5 Å, into the empty site, and then has 1 O at 1.26 Å, and 4 atoms have between them formed 2 O–O bonds of 1.26 to 1.29 Å.", "At a charge of −3 the defect can capture an electron from the conduction-band bottom, which frees 3.44 eV. The atoms then move, by 4.2 amu^½ Å in mass-weighted distance, and give 1.50 eV to phonons, so the emission peaks at 1.94 eV. Of that relaxation, 0.40 eV is the correction for the cell's size, mostly for the ions' polarisation beyond it. The motion and its forces are only those within the cell. By the forces that set off that motion, the phonons' mean energy is 69 meV, and so the Huang–Rhys factor is 22. That makes the band 0.76 eV wide at half its height in the cold, and 0.81 eV at 300 K. The two states' parabolas cross 0.62 eV up, which is the classical barrier to capture without light. Any error in HSE06's gap passes into these energies. This capture is at the level (−3/−4), 3.29 eV above the valence-band top and 3.44 eV below the conduction-band bottom. That isn't among the levels above, since the state at a charge of −3 misses being stable by 0.21 eV where it comes nearest. In that state, with one unpaired electron and 75% of the atoms' spin on one O, its 4 nearest O (at first 1.62 Å away) move about 0.2 Å outwards. Stiff modes rule the phonons' mean energy, so the Huang–Rhys factor is a lower bound. The electron is taken from its band's edge, though by this method it first traps itself in this crystal, by 1.04 eV, which would lower the zero-phonon line by as much. In our tests in GaN, this method's emission peaks were 0.15 to 0.9 eV too low.", "F₂ and O₂ are taken as no richer than at 1000 K and 1 bar, and all else is at 0 K. With the Fermi level less than 2.03 eV below the conduction-band bottom its energy is below zero, so it would form until it had pushed the Fermi level back.", "The size correction reaches 3.1 eV, so the energy at a charge of +4, −3 and −4 is less sure. The level (+3/+2) lies inside r²SCAN's own valence band, and would leave the gap if it moved with that edge to HSE06's. By this method, the last hole at a charge of +3 and +2 is bound hardly more deeply, if at all, than one that traps itself in the perfect crystal, which gains 1.36 eV with its self-interaction avoided. So it may belong or pass to the host, and those charges may not be stable. Its structure at a charge of +3 isn't described here, and may differ by bonds that are broken or made. Only the nearest neighbours are listed, so longer bonds may be left out. HSE06 often makes so wide a gap too narrow, by a few tenths of an eV or, in the widest, by over 2 eV, so levels may lie further from one edge or both than is given, and one just inside the true gap may be missed. The edges' error also passes into the formation energies of charged states, and of those with a shallow or localised carrier."], "on_the_method": {"known_error": "This sort of defect wasn't checked systematically, but donors' levels deeper than 0.1 eV were 0.4 eV from measured ones on average, and anion vacancies' 0.6 eV; formation energies were 0.5 eV off for Schottky and Frenkel pairs, nearly all in halides, and a like calculation of neutral oxygen vacancies was 0.8 eV off."}}, "run_times": {"this_property": ["Our DFT code, r²SCAN single point (60 atoms, 16 k-points): 8 s on 16 vCPUs (AMD EPYC).", "Our DFT code, HSE06 single point with band energies (60 atoms, 12 k-points, bands at 3 k-points): 5.2 min on 32 vCPUs (Intel Xeon).", "Our DFT code, r²SCAN single point with band energies (60 atoms, 36 k-points, bands at 4 k-points): 39 s on 16 vCPUs (Intel Xeon).", "Our DFT code, r²SCAN DFPT Γ-point phonons, permittivity and Born charges with their ground state (60 atoms, 16 k-points, further k-points of its own for the field's response): 7.2 min on 16 vCPUs (Intel Xeon).", "pydefect, finite-size charge corrections, 71 runs: 1 to 4 s each on 4 vCPUs, summing to 2.9 min.", "Its runs, timed or not, include those on the perfect crystal, and any on an element, but not those behind its hull of competing phases."]}}